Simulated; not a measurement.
{"formula": "Cs2Hg3S4", "space_group": "Ibam", "property": "relaxed structure and ground state", "method": {"name": "HSEsol", "program": "dft", "in_general": "The crystal is relaxed with density functional theory in a plane-wave PAW code, using HSEsol, a hybrid of PBEsol with a quarter of exact exchange at short range, with spin. DFT starts from a learned potential's guess (PET-MAD or PET-OMat) where that lies near the starting structure, and from the starting structure too where the guess goes far. A few collinear magnetic orders are tried wherever a moment survives, and the relaxation keeps the starting symmetry unless such an order lowers it. All this is at 0 K, for perfectly ordered crystals, without zero-point energy, spin–orbit coupling, a Hubbard U or long-range dispersion forces. Here r²SCAN relaxes each crystal first and searches its magnetic orders. HSEsol then relaxes it again on a coarser k-mesh, and its energy is corrected to the usual mesh by the change that r²SCAN shows between the two. In HSE06, where we tested it, that leaves an error of about 2 meV per atom in an insulator, and up to 20 in a metal. Where both functionals give a crystal no moments and a gap of over 0.15 eV, and r²SCAN shows that the coarser mesh displaces its structure, that is corrected in the same way.", "caveats": ["HSEsol keeps HSE06's screening length, which HSE06's authors chose partly by its agreement with 13 solids' measured band gaps, and this crystal may have been among them."]}, "structure": {"cell": {"a": 6.287, "b": 11.518, "c": 14.324}, "sites": [["Cs", "8j", 0.2438, 0.3798, 0], ["Hg", "4a", 0, 0, 0.25], ["Hg", "8g", 0, 0.3392, 0.25], ["S", "16k", 0.2205, 0.133, 0.1438]], "relaxed_in": "HSEsol", "starting_structure": "a measured one from the Crystallography Open Database", "before_relaxation": {"space_group": "Ibam", "cell": {"a": 6.278, "b": 11.601, "c": 14.431}, "sites": [["Cs", "8j", 0.2418, 0.3788, 0], ["Hg", "4a", 0, 0, 0.25], ["Hg", "8g", 0, 0.3402, 0.25], ["S", "16k", 0.2205, 0.1316, 0.143]]}}, "values": {"volume_Å3_per_atom": 28.81, "density_g_per_cm3": 6.38, "formation_energy_eV_per_atom": -0.707, "band_gap_eV": 2.78, "least_direct_gap_eV": 2.78, "magnetic_order": "none"}, "measured": ["Measured at 293 K: a = 6.278 Å, b = 11.601 Å and c = 14.431 Å (Islam et al., Chemistry of Materials, 2014; COD 4002165). The relaxed volume is 1.3% smaller. In the measured cell, the relaxed fractional coordinates put every atom within 0.02 Å of its measured place."], "notes_on_the_results": {"notes": ["Relaxed Cs₂Hg₃S₄: space group Ibam, 18 atoms in the primitive cell, 28.81 Å³ per atom, 6.38 g/cm³", "Neighbours: Cs has 8 S at 3.51 to 3.88 Å [CsS₈ cube]. Hg1 has 4 S at 2.57 Å [HgS₄ tetrahedron, angles 107 to 115°]. Hg2 has 4 S (2 at 2.35 and 2 at 3.14 Å, the nearest two 164° apart) [HgS₄, with angles of 82, 95, 97 and 164°]. S has 3 Hg (1 at 2.35, 1 at 2.57 and 1 at 3.14 Å, the nearest two 96° apart) and 4 Cs at 3.51 to 3.88 Å. The shortest Hg–Hg distance is 3.65 Å and Cs–Hg 3.92 Å.", "Formation energy: −0.707 eV per atom, from bcc Cs (space group Im-3m), solid Hg (space group R-3m) and orthorhombic S₈ (space group Fddd).", "Magnetism: no moments.", "r²SCAN had relaxed the crystal to 30.12 Å³ per atom.", "Band gap (HSEsol): 2.78 eV, direct, at Γ. On this structure r²SCAN's gap is 2.31 eV, and direct."]}, "run_times": {"this_calculation": ["r²SCAN single point, 4 runs (18 atoms): from 10 s (12 k-points) to 25 s (80 k-points) on 4 vCPUs (AMD EPYC), summing to 80 s.", "r²SCAN relaxation (18 atoms, 24 k-points, 4 steps): 5 s on 16 vCPUs (AMD EPYC).", "HSEsol relaxation (18 atoms, 12 k-points, 6 steps): 4.6 min on 16 vCPUs (AMD EPYC).", "r²SCAN single point with band energies (18 atoms, 24 k-points, bands at 59 k-points): 8 s on 16 vCPUs (AMD EPYC).", "r²SCAN single point with band energies (18 atoms, 24 k-points, bands at 19 k-points): 19 s on 4 vCPUs (AMD EPYC).", "HSEsol single point with band energies (18 atoms, 24 k-points, bands at 2 k-points): 50 s on 32 vCPUs (AMD EPYC).", "Together these used 1.8 vCPU-hours."]}}